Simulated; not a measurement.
{"formula": "Nd2CuO4", "space_group": "I4/mmm", "property": "relaxed structure and ground state", "method": {"name": "vdW-DF-cx", "program": "VASP 6.6.1", "in_general": "The crystal is relaxed with density functional theory in VASP, a plane-wave PAW code, using vdW-DF-cx, a nonlocal van der Waals functional, with spin. DFT starts from a learned potential's guess (PET-MAD or PET-OMat) where that lies near the starting structure, and from the starting structure too where the guess goes far. A few collinear magnetic orders are tried wherever a moment survives, and the relaxation keeps the starting symmetry unless such an order lowers it. All this is at 0 K, for perfectly ordered crystals, without zero-point energy, spin–orbit coupling or a Hubbard U. VASP gives the energies, forces and stresses, and our own optimiser moves the atoms and the cell, with the stress corrected for the finite cutoff.", "caveats": ["Holding 4f in the core can leave false steps in formation energy against La and Lu, which keep it in the valence. We haven't measured them in vdW-DF-cx. A frozen 4f shell overstates the lanthanides' contraction. In our r²SCAN tests against measured cells, insulators' volumes were typically 2% too large with Pr or Nd and 1 to 2% too small with Dy to Tm, against 0.5% too large with Y, La or Lu.", "Our PAW files hold the 4f electrons of Nd in the core, as those of a trivalent ion, so its 4f moments and levels are left out unless a method treats that shell by name."]}, "notes": ["Nd is calculated as trivalent, with its 4f electrons held in the core, so their moment and levels are left out.", "Holding 4f in the core can leave false steps in formation energy against La and Lu, which keep it in the valence. We haven't measured them in vdW-DF-cx. A frozen 4f shell overstates the lanthanides' contraction. In our r²SCAN tests against measured cells, insulators' volumes were typically 2% too large with Pr or Nd and 1 to 2% too small with Dy to Tm, against 0.5% too large with Y, La or Lu."], "values": {"volume_Å3_per_atom": 13.48, "density_g_per_cm3": 7.32, "formation_energy_eV_per_atom": -2.696, "band_gap_eV": 0.0, "magnetic_order_without_4f_moments": "none"}, "structure": {"cell": {"a": 3.937, "c": 12.173}, "sites": [["Nd", "4e", 0, 0, 0.3512], ["Cu", "2a", 0, 0, 0], ["O", "4c", 0, 0.5, 0], ["O", "4d", 0, 0.5, 0.25]], "relaxed_in": "vdW-DF-cx", "starting_structure": "a measured one from the Crystallography Open Database", "before_relaxation": {"space_group": "I4/mmm", "cell": {"a": 3.949, "c": 12.187}, "sites": [["Nd", "4e", 0, 0, 0.3511], ["Cu", "2a", 0, 0, 0], ["O", "4c", 0, 0.5, 0], ["O", "4d", 0, 0.5, 0.25]]}}, "measured": ["Measured at 293 K: a = 3.949 Å and c = 12.187 Å (Makarova et al., Acta Crystallographica B, 1996; COD 2101454). The relaxed volume is 0.7% smaller. In the measured cell, the relaxed fractional coordinates put every atom within 0.01 Å of its measured place."], "notes_on_the_results": {"notes": ["Relaxed Nd₂CuO₄: space group I4/mmm, 7 atoms in the primitive cell, 13.48 Å³ per atom, 7.32 g/cm³", "Neighbours: Nd has 8 O (4 at 2.32 and 4 at 2.68 Å) [NdO₈ cube]. Cu has 4 O at 1.97 Å [CuO₄ square]. O1 has 2 Cu at 1.97 Å (180° apart) and 4 Nd at 2.68 Å. O2 has 4 Nd at 2.32 Å. The shortest Nd–Cu distance is 3.32 Å, Nd–Nd 3.62 Å and Cu–Cu 3.94 Å.", "Formation energy: −2.696 eV per atom, from double hcp Nd (space group P6_3/mmc), fcc Cu (space group Fm-3m) and O₂ molecules.", "Magnetism: no moments. Nd's 4f moment is left out, since its 4f electrons are held in the core.", "No state is clearly lower than this one, of those found from five collinear starts. On the structure relaxed from parallel spins, rougher runs with fewer k-points give the states these energies in meV per Cu, by the share of Cu–Cu pairs that are opposed: all at 3.94 Å (0.2 μB on Cu), −8.5; parallel (0.2 μB on Cu), −5.5; no moments, 0. With the full k-points, and relaxed only where that promised a gain, the lowest of them lies 0.2 meV per Cu below this state, which is too little to count.", "Band gap (vdW-DF-cx): none, so it is a metal. The density of states at the Fermi level, averaged over about 0.1 eV, is 0.11 per eV per atom."]}, "run_times": {"this_calculation": ["VASP, vdW-DF-cx single point, 14 runs: from 17 s (7 atoms, 147 k-points, light settings) to 4.6 min (14 atoms, 256 k-points, spin-polarised) on 16 vCPUs, summing to 24 min.", "The learned potential PET-OMat, finite-difference Hessian to precondition DFT's relaxation (7 atoms): 7 s on 4 vCPUs (Intel Xeon).", "VASP, vdW-DF-cx relaxation (7 atoms, 243 k-points, 3 steps): 67 s on 16 vCPUs (AMD EPYC).", "VASP, vdW-DF-cx single point with band energies (7 atoms, 512 k-points, bands at 127 k-points): 1.7 min on 16 vCPUs (AMD EPYC).", "Together these used 7.2 vCPU-hours."]}}